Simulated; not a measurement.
{"molecule": "VH3", "what": "The cross section and rate for the ionisation of vanadium trihydride by electrons, with its polarisability, in the gas", "formula": "H3V", "about": "Each species is calculated as one molecule in vacuum, in its lowest form found. Molecules are chosen to fill series, and some have never been made.", "series": ["The ions of MH3, in the gas", "The ions of VX3, in the gas", "The ions of VHₙ, in the gas"], "method": {"structure": "The lowest form found of the neutral, a triplet, from starts that the learned potential OrbMol-v2 proposed. It was relaxed in ωB97X-D3(BJ), in PySCF.", "cross_section": "The binary-encounter-Bethe (BEB) model of Kim and Rudd (Phys. Rev. A 50, 3954), a formula with no fitted constant, on the binding and kinetic energies of Hartree–Fock orbitals from PySCF 2.15.1. Those are in def2-TZVP. The level with the largest share (99%) of the orbital that ωB97X-D3(BJ)'s ion lacks is moved to ωB97M-V's vertical ionisation energy, as is any that lies above that, and the others keep Hartree–Fock's energies, which are often too deep. The rates depend strongly on those levels, so they're rougher than the peak. It's the total over all the ions that a collision gives, but leaves out excitation followed by autoionisation. Orbitals of like energies are listed together. Atoms beyond Ne have that basis uncontracted, and SBKJC core potentials, after Huo and Kim (Chem. Phys. Lett. 319, 576). Ionisation from those cores is left out.", "on_G₀W₀'s_levels": "The same sum, on ωB97X-D3(BJ)'s orbitals in that basis, with their binding energies from PySCF's G₀W₀ (density-fitted, by analytic continuation), and with no level moved. Each estimates a band of the photoelectron spectrum, without spin–orbit coupling, though beyond about 20 eV a real band often breaks up into satellites. Levels that DFT puts deeper than 40 eV only keep DFT's energies, and are marked so. A level's make-up is Löwdin's, in the free atoms' orbitals. Each spin has levels of its own, which only roughly stand for the ion's multiplets.", "dipole_and_polarisability": "ωB97M-V without its VV10 term, in PySCF, with all electrons in x2c-TZVPPall and diffuse functions. The polarisability is the electronic part alone, from the dipole in small static fields."}, "checks_against_measurements": ["On 1 measured peak cross section of a transition metal's compound, BEB on Hartree–Fock's levels is off by 0.30 Å² (2.0%), but that is too few to judge. BEB on G₀W₀'s levels is off by 9.7%.", "The rates, and the cross sections away from the peak, aren't checked.", "On 23 measured first photoelectron bands of transition metals' compounds (mostly closed shells), G₀W₀ is off by a mean of 0.25 eV (2.6%) and at most 0.7 eV, which passes the limit of 5% that was set beforehand. Their deeper levels aren't checked.", "On 16 measured polarisabilities (of hydrides, halides, three metallocenes and OsO4), ωB97M-V is off by a mean of 0.31 Å³ (3.6%), which passes the limit of 6% that was set beforehand, as do its trends. It had no case like this one, so this counts as unchecked."], "doubts": ["Some of these results are doubtful; see the notes after them."], "vertical_ionisation_energy_eV": {"ωB97M-V": 9.54, "PBE0-D3(BJ)": 9.48, "r²SCAN-D4": 9.39, "B2GP-PLYP-D3(BJ)": 9.76, "CCSD(T)": 9.47}, "Hartree–Fock_orbitals_[binding_eV,kinetic_eV,electrons]": [[11.4, 23.1, 2], [11.6, 34.0, 2], [12.6, 16.0, 1], [12.8, 14.8, 1], [15.3, 133.3, 2, "moved to the ionisation energy"], [53.3, 74.6, 1], [54.6, 74.7, 2], [59.4, 75.2, 2], [60.9, 75.6, 1], [87.4, 41.1, 1], [92.1, 41.2, 1]], "BEB_cross_section_Å²": {"10 eV": 0.0223, "12 eV": 0.231, "15 eV": 1.24, "20 eV": 2.73, "30 eV": 4.39, "50 eV": 5.42, "70 eV": 5.53, "100 eV": 5.31, "200 eV": 4.22, "500 eV": 2.53, "1000 eV": 1.55}, "its_peak": {"eV": 66, "Å²": 5.54}, "BEB_rate_coefficient_for_Maxwellian_electrons_m³_per_s": {"kT = 2 eV": {"value": 1.8e-16, "with_the_methods'_highest_and_lowest_ionisation_energies": [1.7e-16, 1.8e-16]}, "kT = 3 eV": {"value": 1.5e-15, "with_the_methods'_highest_and_lowest_ionisation_energies": [1.5e-15, 1.5e-15]}, "kT = 5 eV": {"value": 9.5e-15, "with_the_methods'_highest_and_lowest_ionisation_energies": [9.3e-15, 9.6e-15]}, "kT = 10 eV": {"value": 4.5e-14, "with_the_methods'_highest_and_lowest_ionisation_energies": [4.5e-14, 4.5e-14]}}, "on_G₀W₀'s_levels": {"G₀W₀_levels_[binding_eV,kinetic_eV,electrons,make-up]": [[10.0, 127.1, 2, "98% V 3d"], [10.7, 31.0, 2, "75% H 1s, 22% V 3d"], [10.9, 43.3, 2, "62% H 1s, 34% V 3d"], [11.9, 19.1, 1, "56% H 1s, 33% V 4s"], [12.0, 16.9, 1, "59% H 1s, 32% V 4s"], [47.6, 73.8, 3, "99% V 3p", "DFT's"], [50.2, 74.4, 3, "99% V 3p", "DFT's"], [75.3, 40.6, 1, "98% V 3s", "DFT's"], [77.7, 40.8, 1, "98% V 3s", "DFT's"]], "BEB_cross_section_Å²": {"10 eV": 0.000333, "12 eV": 0.355, "15 eV": 1.46, "20 eV": 2.93, "30 eV": 4.56, "50 eV": 5.58, "70 eV": 5.75, "100 eV": 5.55, "200 eV": 4.45, "500 eV": 2.67, "1000 eV": 1.64}, "its_peak": {"eV": 68, "Å²": 5.75}, "BEB_rate_coefficient_for_Maxwellian_electrons_m³_per_s": {"kT = 2 eV": 2.1e-16, "kT = 3 eV": 1.7e-15, "kT = 5 eV": 1e-14, "kT = 10 eV": 4.8e-14}, "agreement": "Its first level, at 9.99 eV, is 5% above ωB97M-V's vertical ionisation energy. Its peak is 4% above that on Hartree–Fock's levels, and its rate at kT = 3 eV is 16% above theirs."}, "in_ωB97M-V": {"dipole_moment_D": 0.01, "mean_polarisability_Å³": 6.21}, "atoms_in_ωB97X-D3(BJ)_Å": "V 0.000 0.000 0.000; H 0.375 -1.627 0.091; H -1.521 0.481 -0.505; H 1.144 1.146 0.420", "notes_on_the_results": {"doubts": ["In ωB97M-V, VH3⁺ at the neutral's structure is a mixture of spins (⟨S²⟩ is 0.91, against 0.75 for a pure doublet), and no energy is corrected for that."]}, "run_times": ["ωB97X-D3(BJ) relaxations of a neutral species, with its vibrations, and its single points in four functionals and with spin–orbit coupling, and its ions at that structure, its Hartree–Fock orbitals and its dipole in small fields, in PySCF (4 atoms): 154 s on 4 vCPUs (AMD EPYC).", "ωB97X-D3(BJ) single points of a neutral and its cation, with the neutral's Hartree–Fock orbitals and G0W0 levels, in PySCF (4 atoms): 27 s on 4 vCPUs (AMD EPYC)."]}